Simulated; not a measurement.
{"formula": "Ca4ZrTi3Ge4O20", "space_group": "P-1", "property": "electric field gradients and quadrupole couplings", "method": {"name": "r²SCAN", "program": "dft", "known_error": "In our tests on 74 crystals, 83 quadrupole couplings of various elements lay typically 10% from the measured ones, and within 25% four times in five, though small ones can be far off."}, "notes": ["The gradients are for atoms at rest. Vzz is the tensor's principal value of largest size. A coupling is the size of eQVzz/h, for the isotope's tabulated quadrupole moment Q (Stone, IAEA, INDC(NDS)-0833, 2021). A site's number counts its element's sites in the structure's order.", "The remaining notes are on the crystal's structure and ground state.", "In a wide-gap oxide of Ti, V, Nb, Ta, Mo or W, the gap in r²SCAN is typically 0 to 15% below the measured edge of absorption, by our tests."], "caution": "Some of these results are doubtful; see the notes after them.", "values": {"sites": {"Ca1": {"Vzz_1e21_V_per_m2": 4.66, "asymmetry": 0.59, "isotope": "43Ca", "quadrupole_coupling_size_MHz": 4.6, "highest_NQR_line_MHz": 0.95}, "Ca2": {"Vzz_1e21_V_per_m2": 4.42, "asymmetry": 0.63, "isotope": "43Ca", "quadrupole_coupling_size_MHz": 4.36, "highest_NQR_line_MHz": 0.897}, "Zr": {"Vzz_1e21_V_per_m2": -8.65, "asymmetry": 0.64, "isotope": "91Zr", "quadrupole_coupling_size_MHz": 36.8, "highest_NQR_line_MHz": 10.3}, "Ti1": {"Vzz_1e21_V_per_m2": -7.66, "asymmetry": 0.58, "Vzz_axis": "towards a neighbouring O", "isotope": "49Ti", "quadrupole_coupling_size_MHz": 45.8, "highest_NQR_line_MHz": 9.46}, "Ti2": {"Vzz_1e21_V_per_m2": -9.53, "asymmetry": 0.17, "Vzz_axis": "towards a neighbouring O", "isotope": "49Ti", "quadrupole_coupling_size_MHz": 56.9, "highest_NQR_line_MHz": 12.2}, "Ge1": {"Vzz_1e21_V_per_m2": -2.71, "asymmetry": 0.87, "isotope": "73Ge", "quadrupole_coupling_size_MHz": 12.8, "highest_NQR_line_MHz": 2.0}, "Ge2": {"Vzz_1e21_V_per_m2": 3.44, "asymmetry": 0.84, "isotope": "73Ge", "quadrupole_coupling_size_MHz": 16.3, "highest_NQR_line_MHz": 2.56}, "O1": {"Vzz_1e21_V_per_m2": 7.87, "asymmetry": 0.1, "isotope": "17O", "quadrupole_coupling_size_MHz": 4.87, "highest_NQR_line_MHz": 1.46}, "O2": {"Vzz_1e21_V_per_m2": 8.62, "asymmetry": 0.19, "isotope": "17O", "quadrupole_coupling_size_MHz": 5.34, "highest_NQR_line_MHz": 1.59}, "O3": {"Vzz_1e21_V_per_m2": -0.92, "asymmetry": 0.6, "isotope": "17O", "quadrupole_coupling_size_MHz": 0.57, "highest_NQR_line_MHz": 0.161}, "O4": {"Vzz_1e21_V_per_m2": 7.93, "asymmetry": 0.31, "isotope": "17O", "quadrupole_coupling_size_MHz": 4.91, "highest_NQR_line_MHz": 1.44}, "O5": {"Vzz_1e21_V_per_m2": 8.89, "asymmetry": 0.28, "isotope": "17O", "quadrupole_coupling_size_MHz": 5.5, "highest_NQR_line_MHz": 1.63}, "O6": {"Vzz_1e21_V_per_m2": 8.03, "asymmetry": 0.17, "isotope": "17O", "quadrupole_coupling_size_MHz": 4.97, "highest_NQR_line_MHz": 1.48}, "O7": {"Vzz_1e21_V_per_m2": 8.17, "asymmetry": 0.18, "isotope": "17O", "quadrupole_coupling_size_MHz": 5.06, "highest_NQR_line_MHz": 1.51}, "O8": {"Vzz_1e21_V_per_m2": -0.93, "asymmetry": 0.19, "isotope": "17O", "quadrupole_coupling_size_MHz": 0.577, "highest_NQR_line_MHz": 0.172}, "O9": {"Vzz_1e21_V_per_m2": 9.15, "asymmetry": 0.08, "isotope": "17O", "quadrupole_coupling_size_MHz": 5.66, "highest_NQR_line_MHz": 1.7}, "O10": {"Vzz_1e21_V_per_m2": 7.92, "asymmetry": 0.06, "isotope": "17O", "quadrupole_coupling_size_MHz": 4.9, "highest_NQR_line_MHz": 1.47}}}, "structure": {"cell": {"a": 6.667, "b": 8.081, "c": 7.926, "alpha": 68.1, "beta": 85.53, "gamma": 87.7}, "sites": [["Ca", "2i", 0.1543, 0.1894, 0.526], ["Ca", "2i", 0.3625, 0.3132, 0.9561], ["Zr", "1a", 0, 0, 0], ["Ti", "1h", 0.5, 0.5, 0.5], ["Ti", "2i", 0.25, 0.7503, 0.7436], ["Ge", "2i", 0.1278, 0.5531, 0.1946], ["Ge", "2i", 0.3805, 0.9413, 0.3081], ["O", "2i", 0.0275, 0.3483, 0.2132], ["O", "2i", 0.0458, 0.2726, 0.8349], ["O", "2i", 0.147, 0.946, 0.7917], ["O", "2i", 0.1876, 0.8885, 0.4837], ["O", "2i", 0.2376, 0.4981, 0.402], ["O", "2i", 0.2815, 1.0048, 0.0956], ["O", "2i", 0.3087, 0.605, 0.0084], ["O", "2i", 0.366, 0.5581, 0.6897], ["O", "2i", 0.4543, 0.2402, 0.6623], ["O", "2i", 0.4718, 0.1461, 0.3019]], "relaxed_in": "r²SCAN", "starting_structure": "a calculated one from the Materials Project"}, "ground_state": {"method": "r²SCAN", "program": "dft", "energy_above_hull_meV_per_atom": 5, "magnetic_order": "none"}, "notes_on_the_results": {"notes": ["Where the asymmetry is near 1, Vzz's sign and axis say little."]}, "run_times": {"this_property": ["r²SCAN single point with electric field gradients (32 atoms, 120 k-points): 24 s on 16 vCPUs (AMD EPYC)."]}}